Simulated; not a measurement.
{"formula": "CoPtO2", "space_group": "R-3m", "property": "plasma frequency and Fermi velocity", "method": {"name": "r²SCAN+U (U = 2.3 eV on Co)", "program": "The DFT code and BoltzTraP2 26.3.1", "known_error": "In our tests on 28 metals, its plasma frequencies missed the measured ones by 13% in the median and were mostly too high, most of all in the magnets Fe and FeSn, at 1.7 and 2.6 times the measured."}, "notes": ["BoltzTraP2 interpolated the bands from 1513 irreducible k-points. The sums over the Fermi surface are at 300 K, without spin–orbit coupling. The plasma frequency is Drude's, unscreened. All electrons are taken to have one mean free path λ, which isn't calculated. Correlations that make electrons heavier are left out."], "caution": "Some of these results are doubtful; see the notes after them.", "values": {"plasma_frequency_eV": 4.88, "rms_fermi_velocity_1e5_m_per_s": 10.4, "resistivity_times_mean_free_path_1e-16_ohm_m2": 22.0, "lowest_plasma_frequency_eV": null, "highest_plasma_frequency_eV": 5.98, "resistivity_times_mean_free_path_along_best_axis_1e-16_ohm_m2": 14.7, "resistivity_times_mean_free_path_along_worst_axis_1e-16_ohm_m2": null}, "structure": {"cell": {"a": 2.825, "c": 17.808}, "sites": [["Co", "3a", 0, 0, 0], ["Pt", "3b", 0, 0, 0.5], ["O", "6c", 0, 0, 0.3879]], "relaxed_in": "r²SCAN+U (U = 2.3 eV on Co)", "starting_structure": "a calculated one from the Materials Project"}, "ground_state": {"method": "r²SCAN+U", "program": "dft", "energy_above_hull_meV_per_atom": 0, "magnetic_order": "none"}, "notes_on_the_results": {"notes": ["The plasma frequency is 5.98 eV in the ab plane and 0.19 along c, with a root mean square of 4.88.", "The resistivity times λ is 14.7 × 10⁻¹⁶ Ω m² in the ab plane and 15000 along c, with a harmonic mean of 22.0. A product of over 999 isn't given as a value, since it is only rough, and the k-mesh's noise can make it far too low.", "The figures for the poorest direction aren't settled, since a plasma frequency differs by 0.22 eV between the two densest k-meshes that were used.", "The remaining notes are on the crystal's structure and ground state.", "The crystal comes out as a metal with its U, which suits insulators: a U favours moments, and an order of charges or orbitals that would open a gap can be missed."]}, "run_times": {"this_property": ["r²SCAN+U single point with band energies, 4 runs (4 atoms, 6,272 k-points): from 16 s (bands at 213 k-points) to 45 s (bands at 320 k-points) on 4 vCPUs, summing to 1.9 min.", "r²SCAN+U single point with band energies (4 atoms, 6,272 k-points, bands at 1,513 k-points): 17 s on 16 vCPUs (Intel Xeon).", "BoltzTraP2, band interpolation and Boltzmann transport, 3 runs (4 atoms, 2 bands): from 7 s (564 irreducible k-points) to 18 s (1,513 irreducible k-points) on 4 vCPUs, summing to 33 s.", "Together these used 14 vCPU-minutes."]}}